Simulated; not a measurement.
{"formula": "Ga4SnSb2Te", "space_group": "I-42m", "property": "pair of antisites", "of": {"defect": "Sb and Te on each other's sites", "charge": 0}, "method": {"name": "r²SCAN+rVV10 supercell, relaxed in a fixed cell", "program": "dft", "known_error": "It wasn't checked against measurement; in our tests larger cells changed it by up to 0.52 eV, and may change it by more where the two atoms aren't neighbours or leave their sites."}, "notes": ["Two nearby atoms of unlike elements, from among Ga, Sb, Sn and Te, were exchanged in a supercell of 64 atoms that repeats every 12.3 Å, and all atoms were relaxed in the fixed cell.", "Only the neutral defect was calculated, though in a crystal with a gap a charged one may cost less.", "The values leave out spin–orbit coupling.", "The remaining notes are on the crystal's structure and ground state.", "The ground state's two gaps alone don't show whether spin–orbit coupling has inverted the bands.", "Without spin–orbit coupling, a narrow gap in r²SCAN+rVV10 of a compound of Sb, Te, Hg or Tl can be too wide as well as too narrow.", "With spin–orbit coupling a gap in r²SCAN+rVV10 is usually too narrow, unless the bands are inverted, so it needn't be nearer the real one than the gap without."], "structure": {"cell": {"a": 6.131, "c": 12.32}, "sites": [["Ga", "8i", 0.2408, 0.2408, 0.1265], ["Sn", "2a", 0, 0, 0], ["Sb", "4d", 0, 0.5, 0.25], ["Te", "2b", 0, 0, 0.5]], "relaxed_in": "r²SCAN+rVV10", "starting_structure": "a calculated one from the Alexandria database"}, "values": {"energy_to_exchange_two_nearby_atoms_eV": 0.14}, "ground_state": {"method": "r²SCAN+rVV10", "program": "dft", "energy_above_hull_meV_per_atom": 21, "magnetic_order": "none"}, "notes_on_the_results": {"notes": ["The cheapest pair is Sb–Te (4.35 Å), whose exchange takes 0.14 eV.", "The mean distance to the atoms that were nearest to each site goes from 2.65 to 2.76 Å with Te on Sb's site (4 Ga) and from 2.74 to 2.63 Å with Sb on Te's site (4 Ga).", "The crystal's gap in r²SCAN+rVV10 is 0.46 eV, and the swap leaves no level deep in it, and no free electrons or holes.", "A learned potential (PET-OMat) gave DFT its first guesses, and found no other low minimum by pushing the atoms around this pair, leaving aside any in which it goes back. Also relaxed: Sb–Sn (4.35 Å), 0.05 eV higher; Ga–Sn (2.61 Å), 0.33 eV higher; Sn–Te (4.34 Å), 0.51 eV higher. Further pairs were relaxed only with that potential, which puts Ga–Sb (2.65 Å) and Ga–Te (2.74 Å) higher, though it can misrank them."]}, "run_times": {"this_property": ["The learned potential PET-OMat, relaxations of a supercell with an antisite pair (64 atoms, 6 defect positions): 25 s on 16 vCPUs (AMD EPYC).", "r²SCAN+rVV10 relaxation in a fixed cell, 5 runs (64 atoms, 9 k-points, 4 steps): 55 to 71 s each on 16 vCPUs (AMD EPYC), summing to 5.3 min.", "r²SCAN+rVV10 single point, 10 runs (64 atoms): from 67 s (9 k-points, spin-polarised) to 2.2 min (3×3×3 k-mesh) on 16 vCPUs (AMD EPYC), summing to 15 min.", "r²SCAN+rVV10 single point, 2 runs (8 atoms): 13 s (72 k-points) and 20 s (6×6×6 k-mesh) on 4 vCPUs (AMD EPYC).", "Together these used 5.5 vCPU-hours.", "Its runs, timed or not, include those on the perfect crystal."]}}